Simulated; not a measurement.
{"formula": "ScTaO4", "space_group": "Pnc2", "property": "Seebeck coefficient against doping and temperature", "of": {"carriers": "electrons"}, "method": {"name": "Boltzmann equation at a constant relaxation time, on HSE06's bands with spin–orbit coupling, as our own script fitted them to its levels and r²SCAN's", "program": "The DFT code and BoltzTraP2 26.3.1", "known_error": "In our only tests with gaps over 1 eV in r²SCAN, on three oxides and TiCoSb, whose gaps reach 2.2 eV, it fell short of all 14 measured coefficients, typically by a third."}, "notes": ["BoltzTraP2 interpolated the bands from 186 k-points that symmetry leaves distinct, and misses further points near the edges by about 1 meV.", "Each mass is that of one parabolic band with as many electrons and the same conductivity or Seebeck coefficient.", "The values without an axis are for grains of all orientations side by side.", "While one sign of carrier conducts, the coefficient depends on how the relaxation time changes with energy, and not on its length. The second set of values has scattering in proportion to the density of states, which in doped crystals missed measurements by more, nearly always falling short, and sometimes had the wrong sign.", "Doping only moves the Fermi level in the static crystal's bands, which is crude at 10²¹ per cm³. Phonon drag and polarons are left out, and whether the crystal can be so doped or so heated isn't calculated.", "The remaining notes are on the crystal's structure and ground state.", "In a wide-gap oxide of Ti, V, Nb, Ta, Mo or W, the gap in r²SCAN is typically 0 to 15% below the measured edge of absorption, by our tests."], "structure": {"cell": {"a": 5.141, "b": 4.781, "c": 5.686}, "sites": [["Sc", "2a", 0, 0, 0], ["Ta", "2b", 0.5, 0, 0.354], ["O", "4c", 0.1862, 0.212, 0.2857], ["O", "4c", 0.342, 0.738, 0.5638]], "relaxed_in": "r²SCAN", "starting_structure": "a calculated one from the Alexandria database"}, "values": {"net_doping_per_cm3": [1e+18, 1e+19, 1e+20, 1e+21], "seebeck_coefficient_microvolt_per_K": {"300 K": [-568, -371, -185, -73], "600 K": [-678, -480, -287, -131], "900 K": [-744, -546, -351, -173]}, "seebeck_coefficient_with_scattering_by_density_of_states_microvolt_per_K": {"300 K": [-512, -315, -132, -10], "600 K": [-599, -401, -208, -50], "900 K": [-658, -460, -264, -88]}, "seebeck_coefficient_by_axis_microvolt_per_K": {"a": {"300 K": [-562, -365, -175, -56], "600 K": [-659, -462, -269, -122], "900 K": [-733, -535, -340, -172]}, "b": {"300 K": [-579, -381, -194, -85], "600 K": [-696, -499, -306, -150], "900 K": [-768, -569, -374, -194]}, "c": {"300 K": [-565, -368, -184, -71], "600 K": [-674, -476, -283, -124], "900 K": [-736, -538, -342, -162]}}, "conductivity_over_relaxation_time_1e18_per_ohm_m_s": {"300 K": [0.018, 0.18, 1.8, 15], "600 K": [0.016, 0.16, 1.6, 14], "900 K": [0.013, 0.13, 1.3, 12]}, "conductivity_over_relaxation_time_by_axis_1e18_per_ohm_m_s": {"a": {"300 K": [0.0076, 0.076, 0.74, 4.6], "600 K": [0.006, 0.06, 0.58, 4.3], "900 K": [0.0047, 0.047, 0.46, 3.8]}, "b": {"300 K": [0.012, 0.12, 1.2, 12], "600 K": [0.012, 0.12, 1.2, 11], "900 K": [0.011, 0.11, 1.1, 10]}, "c": {"300 K": [0.035, 0.35, 3.4, 29], "600 K": [0.031, 0.3, 3.0, 25], "900 K": [0.025, 0.25, 2.4, 21]}}, "fermi_level_above_the_conduction_band_bottom_eV": {"300 K": [-0.11, -0.05, 0.03, 0.17], "600 K": [-0.27, -0.15, -0.03, 0.14], "900 K": [-0.47, -0.29, -0.11, 0.1]}, "conductivity_mass_in_electron_masses": {"300 K": [1.6, 1.6, 1.6, 1.9], "600 K": [1.8, 1.8, 1.8, 2.1], "900 K": [2.1, 2.1, 2.1, 2.4]}, "seebeck_mass_in_electron_masses": {"300 K": [1.8, 1.8, 1.8, 2.5], "600 K": [2.1, 2.1, 2.1, 2.5], "900 K": [2.3, 2.3, 2.4, 2.5]}, "highest_power_factor_over_relaxation_time_1e10_W_per_m_K2_s": {"300 K": 7.9, "600 K": 23, "900 K": 35}, "doping_at_that_power_factor_per_cm3": {"300 K": 1e+21, "600 K": 1e+21, "900 K": 1e+21}, "seebeck_coefficient_at_that_power_factor_microvolt_per_K": {"300 K": -73, "600 K": -131, "900 K": -173}, "with_a_coefficient_of_at_least_100_microvolt_per_K": {"highest_power_factor_over_relaxation_time_1e10_W_per_m_K2_s": {"300 K": 6.9}, "doping_at_that_power_factor_per_cm3": {"300 K": 4e+20}, "seebeck_coefficient_at_that_power_factor_microvolt_per_K": {"300 K": -100}}, "gap_of_these_bands_eV": 5.25}, "ground_state": {"method": "r²SCAN", "program": "dft", "energy_above_hull_meV_per_atom": 17, "magnetic_order": "none"}, "notes_on_the_results": {"notes": ["The bands are r²SCAN's, corrected by a fit to HSE06's own levels at 43 k-points. Near the edges the fit misses a point that is left out of it by about 5 meV, on average.", "The bands have a gap of 5.25 eV, against a gap of 4.13 eV in r²SCAN with spin–orbit coupling.", "Within 0.3 eV of their bottom, the conduction bands have minima at Γ (one valley), at a point near k = (0.26, 0.5, 0.5) (2 valleys, in one spin–orbit branch, 0.16 eV higher) and at a point near k = (0.29, 0.5, 0.5) (2 valleys, in one spin–orbit branch, 0.25 eV higher). Here k is in the reciprocal axes of the conventional cell. Valleys with a barrier of under 15 meV between them count as one. Where the coupling parts the spins, a valley that is named for a point may lie beside it.", "The highest power factor is sought among the dopings of 10¹⁷ to 10²¹ per cm³ that give the coefficient the carriers' own sign, and leave the Fermi level within 0.5 eV of the gap. At 300, 600 and 900 K it is still rising at one of those limits. At 300 K its coefficient is under 100 μV/K in size, so the carriers' own conduction of heat would leave a poor thermoelectric.", "The remaining notes are on the crystal's structure and ground state.", "The crystal lies 17 meV per atom above another structure of this formula, one from the Materials Project in space group P2/c."]}, "run_times": {"this_property": ["r²SCAN+SOC single point with band energies, 6 runs (12 atoms, 72 k-points): from 10 s (bands at 12 k-points) to 32 s (bands at 129 k-points) on 16 vCPUs (AMD EPYC), summing to 91 s.", "Gaussian-process model of a hybrid's correction to the bands, 3 runs: 1 to 3 s each on 4 vCPUs (AMD EPYC), summing to 6 s.", "HSE06+SOC single point with band energies, 2 runs (12 atoms, 36 k-points, light settings): 59 s (bands at 13 k-points) and 66 s (bands at 18 k-points) on 16 vCPUs (AMD EPYC).", "BoltzTraP2, band interpolation and Boltzmann transport (12 atoms, 24 bands, 186 irreducible k-points): 11 s on 4 vCPUs (AMD EPYC).", "BoltzTraP2, band interpolation and search for valleys (12 atoms, 24 bands, 186 irreducible k-points): 4 s on 4 vCPUs (AMD EPYC).", "Together these used 59 vCPU-minutes."]}}